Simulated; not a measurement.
{"formula": "Hf6CrGa2", "space_group": "P-62m", "property": "electric field gradients and quadrupole couplings", "method": {"name": "r²SCAN", "program": "dft", "known_error": "In our tests on 74 crystals, none a known magnet or with a U, 83 quadrupole couplings lay typically 10% from the measured ones, but small ones can be far off, and in four salts with nearly degenerate d orbitals Fe's Mössbauer splittings were mostly 1.6 to 3 times too large."}, "notes": ["The gradients are for atoms at rest. Vzz is the tensor's principal value of largest size. A coupling is the size of eQVzz/h, for the isotope's tabulated quadrupole moment Q (Stone, IAEA, INDC(NDS)-0833, 2021). A site's number counts its element's sites in the structure's order.", "Spin–orbit coupling is left out, which can move the gradients at and beside Hf. In our tests it moved some heavy elements' by next to nothing, and Bi's in Bi₂Se₃ by over half.", "The remaining notes are on the crystal's structure and ground state.", "r²SCAN puts the magnetic metals Cr, Fe and Co too low in energy beside many of their compounds, so one that has been made can seem unstable, most of all where that element is among its competing phases.", "r²SCAN can give a metal moments that are too large, or that the real one lacks, and can choose the wrong order."], "caution": "Some of these results are doubtful; see the notes after them.", "values": {"sites": {"Hf1": {"Vzz_1e21_V_per_m2": 16.4, "asymmetry": 0.35, "isotope": "177Hf", "quadrupole_coupling_size_MHz": 1338, "highest_NQR_line_MHz": 283}, "Hf2": {"Vzz_1e21_V_per_m2": -3.92, "asymmetry": 0.22, "isotope": "177Hf", "quadrupole_coupling_size_MHz": 320, "highest_NQR_line_MHz": 68.1}, "Cr": {"Vzz_1e21_V_per_m2": 5.44, "asymmetry": 0.04, "isotope": "53Cr", "quadrupole_coupling_size_MHz": 19.7, "highest_NQR_line_MHz": 9.86}, "Ga": {"Vzz_1e21_V_per_m2": 9.16, "asymmetry": 0.03, "Vzz_axis": "along c", "isotope": "69Ga", "quadrupole_coupling_size_MHz": 37.9, "highest_NQR_line_MHz": 18.9}}}, "structure": {"cell": {"a": 7.719, "c": 3.433}, "sites": [["Hf", "3f", 0.3931, 0, 0], ["Hf", "3g", 0.739, 0, 0.5], ["Cr", "1a", 0, 0, 0], ["Ga", "2d", "1/3", "2/3", 0.5]], "relaxed_in": "r²SCAN", "starting_structure": "a calculated one from the Alexandria database"}, "ground_state": {"method": "r²SCAN", "program": "dft", "energy_above_hull_meV_per_atom": 70, "magnetic_order": "antiferromagnetic"}, "notes_on_the_results": {"notes": ["By Löwdin's projections, Ga's p orbital along the axis of Vzz holds 0.74 electrons, and the two across it 0.96 each on average. These counts move charge from anions to cations, so they compare only between sites with like neighbours, and to about 0.03 electron. In our tests such counts followed large changes of a gradient, but not always those of about 10%.", "At Hf1, Hf2 and Cr, a coarser mesh of k-points may change the gradient by up to a quarter, or by 0.04 × 10²¹ V/m² where it is small.", "The gradients are those of the magnetic state, whose order, uneven filling of the orbitals or slight distortion can give a site a gradient or an asymmetry that the structure's symmetry forbids. Where it makes a site's atoms differ, the largest is given. Vzz runs from +15.2 to +16.4 at Hf1 and from −3.92 to −3.61 at Hf2. An NQR line leaves out the hyperfine field of that order, which would split it."]}, "run_times": {"this_property": ["r²SCAN single point with electric field gradients, 2 runs (18 atoms, spin-polarised): 2.1 min (245 k-points) and 6.0 min (600 k-points) on 16 vCPUs (Intel Xeon).", "r²SCAN single point (18 atoms, 245 k-points, spin-polarised): 2.1 min on 16 vCPUs (Intel Xeon).", "Together these used 2.7 vCPU-hours."]}}